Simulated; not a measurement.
{"material": "VRh₃ on CdZnTe₂(001)", "family": "metallic compounds on III–V and II–VI semiconductors", "design": {"semiconductor": "CdZnTe2", "face": "(001)", "contact": "VRh3"}, "name": "VRh₃ on CdZnTe₂(001)", "semiconductor": "CdZnTe2", "semiconductor_face": "(001)", "contact": "VRh3", "contact_structure": "relaxed from COD 1523066", "contact_space_group": "Pm-3m", "spin": "none, so any magnetic order is left out", "terminating_element": null, "segregated_element": null, "method": "Periodic cells of alternating semiconductor and contact, each with two interfaces and its own orientation of the contact, which takes the strain. The learned potential PET-MAD chose each cell's endings and arrangement. Our DFT code then relaxed all but the semiconductor's middle in r²SCAN (PAW, 480 eV). A barrier joins r²SCAN's Fermi level to the bulk's HSE06 band edges through the electrostatic potential in that middle, with spin–orbit coupling in the valence edge. It and the interface energy are means of the cell's two interfaces. The interface energy is against the bulk semiconductor and the strained contact, whose strain energy is the learned potential's, at the chemical potentials given, which are in the middle of any range that is left free, and against the pure element for any added atoms. That with no reservoir has each cell at the potentials that favour it least, of those that the two crystals allow with the difference between the two mixed elements held as given. A relaxation has settled once its forces are under 0.12 eV/Å and the next step promises under 0.03 eV, or once they are under 0.35 eV/Å and two steps have gained under 0.03 eV.", "check_against_measurements": {"summary": "This method failed its comparison with measurements on such contacts. Against 47 published barriers of cleanly laid contacts on III–V crystals, nearly all pure metals and two on an antimony-covered face, it was 0.30 eV off (root mean square), and 0.19 eV too low on average. The difference between two contacts on one crystal was 0.22 eV off, which is worse than the 0.17 eV of predicting none, though the difference between two semiconductors under one metal did beat that. These compounds, the ordered alloys and interface energies are unchecked. So these values are this method's, and aren't known to be a real contact's.", "properties": {}}, "notes": ["every interface is clean and at 0 K; the search lets the outer 3 to 4 Å of each crystal mix, which for a reactive metal can take up most or all of the contact, as that may be only 11 Å thick", "the search is short and can miss the lowest arrangement, and the barriers have no image lowering or band bending", "the k-mesh is shifted to leave out the zone's centre, so states at a band's very edge aren't sampled; a negative barrier means that the Fermi level lies in the band, and its size is rough", "VASP supplied the band edges' small steps from the k-mesh to the true extrema, and the spin–orbit shift", "the two mixed elements' chemical potentials differ as the energies of formation of CdTe and ZnTe do, or as nearly as the contact allows", "CdZnTe₂ is an ordered crystal, which stands for the alloy with equal parts", "a parent compound's calculated gap is 0.2 to 0.4 eV too narrow, so this crystal's is probably narrower than the real alloy's", "the comparison with measurements above has no II–VI crystal; in a separate one, electron barriers on ZnS, ZnTe and CdTe were nearly 0.4 eV too low"], "caution": "Some of these results are doubtful; see the notes after them.", "electron_barrier_eV": 0.91, "hole_barrier_eV": 0.56, "hse06_band_gap_eV": 1.48, "interface_energy_J_per_m2": 0.79, "interface_energy_with_no_reservoir_J_per_m2": 1.3, "values_are": "means over the cells", "cells_without_a_result": 0, "barrier_standard_error_eV": 0.08, "barrier_standard_error_is": "from the 0.14 eV by which such a contact's cells usually scatter", "chemical_potentials_against_the_elements_eV": {"Cd": -0.56, "Zn": -0.56, "Te": -0.56, "V": -0.83, "Rh": -0.28}, "cells": [{"contact_face": "(110)", "contact_strains_percent": [2.5, -3.3], "area_angstrom2": 119.8, "formula": "Cd25Rh102Te54V30Zn24", "electron_barrier_eV": 0.95, "hole_barrier_eV": 0.53, "interface_energy_J_per_m2": 1.07, "rough_electron_barriers_at_the_semiconductors_upper_and_lower_faces_from_the_field_in_its_middle_eV": [1.05, 0.85], "depth_of_the_deepest_atom_whose_bonding_differs_from_the_bulks_angstrom": 3.5, "k_mesh": [4, 2, 1], "largest_force_eV_per_angstrom": 0.049, "relaxation_settled": true, "thickest_mixed_layer_angstrom": 0.0, "contact_atoms": 132, "contact_atoms_over_3.6_angstrom_from_the_semiconductors": 88, "structure_from_the_learned_potential": {"lattice_angstrom": [[8.936, 0.0, 0.0], [0.0, 13.403, 0.0], [-0.192, 6.192, 41.583]], "species": ["Rh", "Rh", "Rh", "Rh", "Rh", "Rh", "Rh", "Rh", "Rh", "Rh", "Rh", "Rh", "Rh", "Rh", "V", "V", "Rh", "V", "Rh", "Rh", "Rh", "V", "V", "V", "Rh", "Rh", "Rh", "Rh", "Rh", "Rh", "Rh", "Rh", "Rh", "Rh", "Rh", "Rh", "Te", "Te", "Te", "Te", "Te", "Te", "Cd", "Cd", "Cd", "Cd", "Cd", "Cd", "Te", "Te", "Te", "Te", "Te", "Te", "Zn", "Zn", "Zn", "Zn", "Zn", "Zn", "Te", "Te", "Te", "Te", "Te", "Te", "Cd", "Cd", "Cd", "Cd", "Cd", "Cd", "Te", "Te", "Te", "Te", "Te", "Te", "Zn", "Zn", "Zn", "Zn", "Zn", "Zn", "Te", "Te", "Te", "Te", "Te", "Te", "Cd", "Cd", "Cd", "Cd", "Cd", "Cd", "Te", "Te", "Te", "Te", "Te", "Te", "Zn", "Zn", "Zn", "Zn", "Zn", "Zn", "Te", "Te", "Te", "Te", "Te", "Te", "Cd", "Cd", "Cd", "Cd", "Cd", "Cd", "Te", "Te", "Te", "Te", "Te", "Te", "Zn", "Zn", "Te", "Zn", "Cd", "Te", "Zn", "Zn", "Te", "Te", "Te", "Te", "Zn", "Rh", "Rh", "Rh", "Rh", "Rh", "Rh", "Rh", "Rh", "Rh", "Rh", "Rh", "Rh", "V", "Rh", "V", "Rh", "Rh", "Rh", "V", "Rh", "V", "V", "Rh", "V", "Rh", "Rh", "Rh", "Rh", "Rh", "Rh", "Rh", "Rh", "Rh", "Rh", "Rh", "Rh", "V", "V", "V", "V", "V", "V", "Rh", "Rh", "Rh", "Rh", "Rh", "Rh", "Rh", "Rh", "Rh", "Rh", "Rh", "Rh", "Rh", "Rh", "Rh", "Rh", "Rh", "Rh", "V", "V", "V", "V", "V", "V", "Rh", "Rh", "Rh", "Rh", "Rh", "Rh", "Rh", "Rh", "Rh", "Rh", "Rh", "Rh", "Rh", "Rh", "Rh", "Rh", "Rh", "Rh", "V", "V", "V", "V", "V", "V", "Rh", "Rh", "Rh", "Rh", "Rh", "Rh"], "cartesian_positions_angstrom": [[6.038, 13.389, -16.656], [7.524, 8.872, -16.651], [1.553, 13.351, -16.639], [3.076, 8.914, -16.635], [0.076, 4.432, -16.629], [4.548, 4.43, -16.631], [4.548, 11.146, -16.623], [3.04, 2.201, -16.617], [0.076, 11.118, -16.619], [1.577, 6.676, -16.618], [7.515, 2.198, -16.603], [6.038, 6.667, -16.588], [2.314, 4.448, -15.354], [2.312, 11.132, -15.339], [3.747, 13.401, -15.334], [0.888, 8.878, -15.33], [5.259, 2.22, -15.311], [6.781, 4.442, -15.307], [8.296, 6.639, -15.306], [8.281, 13.348, -15.294], [5.29, 8.913, -15.282], [0.793, 2.18, -15.221], [3.834, 6.679, -15.2], [6.789, 11.126, -15.198], [5.968, 13.402, -14.046], [7.608, 8.867, -14.031], [4.539, 11.187, -13.952], [4.541, 4.496, -13.945], [7.544, 2.15, -13.91], [0.091, 4.365, -13.939], [0.092, 11.106, -13.93], [2.982, 8.947, -13.916], [1.67, 13.33, -13.918], [2.934, 2.312, -13.891], [1.676, 6.585, -13.893], [6.043, 6.702, -13.852], [6.773, 4.382, -12.488], [3.915, 0.293, -12.477], [0.745, 8.65, -12.466], [7.873, 12.896, -12.402], [5.689, 9.417, -12.407], [2.303, 4.441, -12.324], [0.75, 1.917, -12.102], [3.837, 6.957, -12.093], [2.332, 11.169, -12.01], [6.831, 6.835, -10.784], [6.646, 2.296, -10.356], [6.716, 11.181, -10.222], [4.407, 6.736, -9.31], [0.224, 2.188, -9.29], [0.267, 6.686, -9.388], [4.146, 11.23, -9.31], [4.153, 2.254, -9.338], [0.335, 11.086, -9.289], [0.026, -0.101, -7.834], [8.945, 4.557, -7.859], [8.955, 8.831, -7.851], [4.443, 13.473, -7.841], [4.458, 4.433, -7.855], [4.446, 8.992, -7.843], [6.702, 0.0, -6.376], [6.702, 4.468, -6.376], [6.702, 8.936, -6.376], [2.234, 13.403, -6.376], [2.234, 4.468, -6.376], [2.234, 8.936, -6.376], [6.702, 11.169, -4.653], [6.702, 2.234, -4.653], [6.702, 6.702, -4.653], [2.234, 11.169, -4.653], [2.234, 2.234, -4.653], [2.234, 6.702, -4.653], [0.0, 11.169, -2.929], [8.936, 2.234, -2.929], [0.0, 6.702, -2.929], [4.468, 11.169, -2.929], [4.468, 2.234, -2.929], [4.468, 6.702, -2.929], [0.0, 0.0, -1.464], [8.936, 4.468, -1.464], [8.936, 8.936, -1.464], [4.468, 13.403, -1.464], [4.468, 4.468, -1.464], [4.468, 8.936, -1.464], [6.702, 0.0, 0.0], [6.702, 4.468, 0.0], [6.702, 8.936, 0.0], [2.234, 13.403, 0.0], [2.234, 4.468, 0.0], [2.234, 8.936, 0.0], [6.702, 11.169, 1.724], [6.702, 2.234, 1.724], [6.702, 6.702, 1.724], [2.234, 11.169, 1.724], [2.234, 2.234, 1.724], [2.234, 6.702, 1.724], [0.0, 11.169, 3.447], [8.936, 2.234, 3.447], [0.0, 6.702, 3.447], [4.468, 11.169, 3.447], [4.468, 2.234, 3.447], [4.468, 6.702, 3.447], [0.0, 0.0, 4.912], [8.936, 4.468, 4.912], [8.936, 8.936, 4.912], [4.468, 13.403, 4.912], [4.468, 4.468, 4.912], [4.468, 8.936, 4.912], [6.702, 0.0, 6.376], [6.702, 4.468, 6.376], [6.702, 8.936, 6.376], [2.234, 13.403, 6.376], [2.234, 4.468, 6.376], [2.234, 8.936, 6.376], [6.719, 11.184, 8.033], [6.831, 2.238, 8.191], [6.409, 6.67, 8.172], [2.507, 11.185, 7.995], [2.188, 2.218, 8.133], [2.404, 6.67, 8.168], [4.464, 2.583, 9.727], [4.589, 11.064, 9.798], [0.171, 11.244, 9.655], [8.81, 6.326, 9.709], [0.104, 2.23, 9.987], [4.356, 6.996, 10.184], [0.184, 8.776, 10.117], [4.659, 0.151, 10.262], [6.931, 0.35, 12.005], [0.213, 12.144, 12.189], [8.087, 6.232, 12.521], [2.131, 3.915, 12.588], [3.708, 6.185, 12.753], [0.513, 1.52, 12.747], [6.604, 10.511, 12.767], [6.446, 3.82, 12.772], [3.499, 12.956, 12.843], [0.916, 8.729, 12.828], [5.093, 8.257, 12.974], [1.492, 6.071, 14.192], [2.712, 1.794, 14.184], [8.824, 3.869, 14.217], [7.461, 8.352, 14.212], [7.311, 1.686, 14.237], [5.799, 12.838, 14.247], [5.831, 6.133, 14.245], [4.295, 3.973, 14.26], [4.399, 10.6, 14.259], [8.79, 10.664, 14.272], [1.359, 12.904, 14.285], [2.921, 8.3, 14.322], [0.591, 1.656, 15.56], [8.11, 6.137, 15.598], [3.64, 6.141, 15.575], [5.041, 1.666, 15.594], [2.124, 10.61, 15.617], [8.046, 12.867, 15.629], [6.588, 3.929, 15.614], [5.159, 8.401, 15.641], [6.575, 10.625, 15.623], [3.585, 12.857, 15.64], [2.097, 3.936, 15.678], [0.661, 8.392, 15.661], [7.294, 1.71, 16.905], [5.818, 12.866, 16.928], [2.835, 1.685, 16.916], [1.382, 6.176, 16.929], [4.358, 3.894, 16.938], [7.371, 8.357, 16.94], [8.8, 3.938, 16.941], [5.87, 6.15, 16.939], [4.352, 10.626, 16.939], [8.816, 10.629, 16.942], [1.359, 12.835, 16.951], [2.902, 8.404, 16.967], [8.093, 6.14, 18.214], [8.063, 12.867, 18.238], [5.121, 8.381, 18.264], [2.116, 3.919, 18.259], [5.076, 1.69, 18.201], [2.121, 10.615, 18.212], [0.649, 8.404, 18.283], [0.604, 1.676, 18.253], [6.586, 10.619, 18.268], [3.619, 6.15, 18.263], [6.58, 3.916, 18.289], [3.597, 12.858, 18.283], [8.821, 3.908, 19.612], [8.819, 10.634, 19.61], [5.85, 6.159, 19.603], [2.852, 1.7, 19.595], [5.838, 12.846, 19.619], [2.872, 8.375, 19.623], [1.378, 6.149, 19.602], [1.369, 12.87, 19.622], [7.342, 8.395, 19.614], [4.348, 3.927, 19.612], [7.317, 1.681, 19.601], [4.35, 10.618, 19.605], [6.588, 3.915, 20.964], [6.589, 10.621, 20.939], [3.613, 6.152, 20.934], [0.626, 1.681, 20.93], [3.611, 12.851, 20.968], [0.633, 8.39, 20.972], [8.079, 6.156, 20.944], [8.073, 12.859, 20.956], [5.101, 8.391, 20.954], [2.117, 3.922, 20.956], [5.09, 1.682, 20.941], [2.118, 10.622, 20.944], [7.33, 1.7, 22.274], [7.325, 8.384, 22.298], [4.355, 3.912, 22.291], [1.375, 12.848, 22.296], [4.354, 10.635, 22.283], [1.374, 6.166, 22.278], [8.819, 3.931, 22.292], [8.82, 10.614, 22.284], [5.843, 6.143, 22.273], [2.863, 1.678, 22.278], [5.849, 12.864, 22.301], [2.864, 8.4, 22.296], [5.105, 1.693, 23.653], [5.092, 8.391, 23.692], [2.123, 3.915, 23.669], [8.084, 12.848, 23.692], [2.122, 10.625, 23.634], [8.076, 6.148, 23.65], [6.587, 3.919, 23.644], [6.587, 10.626, 23.622], [3.606, 6.158, 23.612], [0.633, 1.688, 23.612], [3.617, 12.862, 23.636], [0.62, 8.384, 23.633]]}, "structure_relaxed_in_r2scan": {"lattice_angstrom": [[8.936, 0.0, 0.0], [0.0, 13.403, 0.0], [-0.194, 6.188, 41.589]], "species": ["Rh", "Rh", "Rh", "Rh", "Rh", "Rh", "Rh", "Rh", "Rh", "Rh", "Rh", "Rh", "Rh", "Rh", "V", "V", "Rh", "V", "Rh", "Rh", "Rh", "V", "V", "V", "Rh", "Rh", "Rh", "Rh", "Rh", "Rh", "Rh", "Rh", "Rh", "Rh", "Rh", "Rh", "Te", "Te", "Te", "Te", "Te", "Te", "Cd", "Cd", "Cd", "Cd", "Cd", "Cd", "Te", "Te", "Te", "Te", "Te", "Te", "Zn", "Zn", "Zn", "Zn", "Zn", "Zn", "Te", "Te", "Te", "Te", "Te", "Te", "Cd", "Cd", "Cd", "Cd", "Cd", "Cd", "Te", "Te", "Te", "Te", "Te", "Te", "Zn", "Zn", "Zn", "Zn", "Zn", "Zn", "Te", "Te", "Te", "Te", "Te", "Te", "Cd", "Cd", "Cd", "Cd", "Cd", "Cd", "Te", "Te", "Te", "Te", "Te", "Te", "Zn", "Zn", "Zn", "Zn", "Zn", "Zn", "Te", "Te", "Te", "Te", "Te", "Te", "Cd", "Cd", "Cd", "Cd", "Cd", "Cd", "Te", "Te", "Te", "Te", "Te", "Te", "Zn", "Zn", "Te", "Zn", "Cd", "Te", "Zn", "Zn", "Te", "Te", "Te", "Te", "Zn", "Rh", "Rh", "Rh", "Rh", "Rh", "Rh", "Rh", "Rh", "Rh", "Rh", "Rh", "Rh", "V", "Rh", "V", "Rh", "Rh", "Rh", "V", "Rh", "V", "V", "Rh", "V", "Rh", "Rh", "Rh", "Rh", "Rh", "Rh", "Rh", "Rh", "Rh", "Rh", "Rh", "Rh", "V", "V", "V", "V", "V", "V", "Rh", "Rh", "Rh", "Rh", "Rh", "Rh", "Rh", "Rh", "Rh", "Rh", "Rh", "Rh", "Rh", "Rh", "Rh", "Rh", "Rh", "Rh", "V", "V", "V", "V", "V", "V", "Rh", "Rh", "Rh", "Rh", "Rh", "Rh", "Rh", "Rh", "Rh", "Rh", "Rh", "Rh", "Rh", "Rh", "Rh", "Rh", "Rh", "Rh", "V", "V", "V", "V", "V", "V", "Rh", "Rh", "Rh", "Rh", "Rh", "Rh"], "cartesian_positions_angstrom": [[6.027, 13.394, -16.661], [7.534, 8.876, -16.655], [1.559, 13.354, -16.646], [3.067, 8.918, -16.642], [0.068, 4.439, -16.641], [4.559, 4.43, -16.639], [4.547, 11.157, -16.631], [3.065, 2.189, -16.641], [0.078, 11.112, -16.631], [1.557, 6.684, -16.641], [7.501, 2.211, -16.617], [6.054, 6.659, -16.602], [2.313, 4.443, -15.401], [2.312, 11.137, -15.337], [3.752, 13.394, -15.302], [0.876, 8.879, -15.296], [5.258, 2.223, -15.294], [6.781, 4.434, -15.276], [8.3, 6.64, -15.287], [8.268, 13.342, -15.336], [5.298, 8.924, -15.326], [0.79, 2.196, -15.228], [3.837, 6.664, -15.214], [6.787, 11.134, -15.162], [5.972, 13.414, -14.046], [7.595, 8.858, -14.03], [4.536, 11.186, -13.964], [4.5, 4.497, -13.954], [7.559, 2.153, -13.932], [0.124, 4.362, -13.951], [0.084, 11.106, -13.953], [3.004, 8.954, -13.923], [1.636, 13.324, -13.923], [2.909, 2.313, -13.919], [1.699, 6.575, -13.924], [6.022, 6.7, -13.879], [6.772, 4.391, -12.512], [3.894, 0.299, -12.485], [0.756, 8.626, -12.476], [7.874, 12.904, -12.389], [5.678, 9.408, -12.392], [2.304, 4.44, -12.283], [0.751, 1.919, -12.141], [3.836, 6.96, -12.138], [2.321, 11.163, -12.023], [6.846, 6.832, -10.742], [6.631, 2.289, -10.351], [6.719, 11.177, -10.184], [4.394, 6.745, -9.333], [0.221, 2.184, -9.31], [0.293, 6.682, -9.376], [4.147, 11.254, -9.308], [4.136, 2.262, -9.335], [0.34, 11.067, -9.284], [0.019, -0.113, -7.839], [8.936, 4.561, -7.852], [8.948, 8.818, -7.84], [4.45, 13.496, -7.832], [4.465, 4.43, -7.852], [4.45, 9.012, -7.85], [6.702, 0.0, -6.376], [6.702, 4.468, -6.376], [6.702, 8.936, -6.376], [2.234, 13.403, -6.376], [2.234, 4.468, -6.376], [2.234, 8.936, -6.376], [6.702, 11.169, -4.653], [6.702, 2.234, -4.653], [6.702, 6.702, -4.653], [2.234, 11.169, -4.653], [2.234, 2.234, -4.653], [2.234, 6.702, -4.653], [0.0, 11.169, -2.929], [8.936, 2.234, -2.929], [0.0, 6.702, -2.929], [4.468, 11.169, -2.929], [4.468, 2.234, -2.929], [4.468, 6.702, -2.929], [0.0, 0.0, -1.464], [8.936, 4.468, -1.464], [8.936, 8.936, -1.464], [4.468, 13.403, -1.464], [4.468, 4.468, -1.464], [4.468, 8.936, -1.464], [6.702, 0.0, 0.0], [6.702, 4.468, 0.0], [6.702, 8.936, 0.0], [2.234, 13.403, 0.0], [2.234, 4.468, 0.0], [2.234, 8.936, 0.0], [6.702, 11.169, 1.724], [6.702, 2.234, 1.724], [6.702, 6.702, 1.724], [2.234, 11.169, 1.724], [2.234, 2.234, 1.724], [2.234, 6.702, 1.724], [0.0, 11.169, 3.447], [8.936, 2.234, 3.447], [0.0, 6.702, 3.447], [4.468, 11.169, 3.447], [4.468, 2.234, 3.447], [4.468, 6.702, 3.447], [0.0, 0.0, 4.912], [8.936, 4.468, 4.912], [8.936, 8.936, 4.912], [4.468, 13.403, 4.912], [4.468, 4.468, 4.912], [4.468, 8.936, 4.912], [6.702, 0.0, 6.376], [6.702, 4.468, 6.376], [6.702, 8.936, 6.376], [2.234, 13.403, 6.376], [2.234, 4.468, 6.376], [2.234, 8.936, 6.376], [6.708, 11.18, 8.035], [6.804, 2.234, 8.188], [6.405, 6.675, 8.168], [2.501, 11.185, 7.987], [2.204, 2.216, 8.129], [2.383, 6.667, 8.157], [4.464, 2.591, 9.727], [4.574, 11.06, 9.791], [0.169, 11.248, 9.647], [8.807, 6.337, 9.704], [0.104, 2.198, 9.982], [4.337, 7.003, 10.159], [0.201, 8.785, 10.144], [4.682, 0.154, 10.246], [6.914, 0.352, 12.002], [0.2, 12.141, 12.169], [8.108, 6.225, 12.522], [2.128, 3.949, 12.591], [3.716, 6.191, 12.733], [0.515, 1.522, 12.722], [6.599, 10.501, 12.8], [6.454, 3.837, 12.803], [3.504, 12.982, 12.866], [0.914, 8.733, 12.848], [5.104, 8.257, 12.943], [1.487, 6.096, 14.215], [2.707, 1.801, 14.201], [8.83, 3.883, 14.243], [7.452, 8.346, 14.222], [7.326, 1.684, 14.242], [5.802, 12.859, 14.247], [5.828, 6.148, 14.256], [4.292, 3.989, 14.286], [4.384, 10.602, 14.266], [8.802, 10.672, 14.276], [1.354, 12.903, 14.286], [2.942, 8.31, 14.321], [0.593, 1.637, 15.521], [8.108, 6.139, 15.599], [3.642, 6.149, 15.552], [5.046, 1.673, 15.599], [2.124, 10.602, 15.605], [8.049, 12.865, 15.644], [6.588, 3.924, 15.604], [5.163, 8.417, 15.64], [6.585, 10.638, 15.606], [3.584, 12.854, 15.641], [2.1, 3.945, 15.697], [0.664, 8.383, 15.667], [7.292, 1.718, 16.92], [5.815, 12.877, 16.941], [2.846, 1.677, 16.936], [1.372, 6.186, 16.943], [4.361, 3.896, 16.953], [7.37, 8.359, 16.951], [8.796, 3.94, 16.953], [5.873, 6.145, 16.949], [4.348, 10.644, 16.948], [8.826, 10.613, 16.954], [1.359, 12.834, 16.962], [2.905, 8.405, 16.978], [8.088, 6.136, 18.217], [8.062, 12.862, 18.239], [5.118, 8.382, 18.259], [2.112, 3.921, 18.252], [5.08, 1.693, 18.204], [2.123, 10.617, 18.215], [0.652, 8.404, 18.283], [0.607, 1.676, 18.245], [6.586, 10.618, 18.253], [3.62, 6.158, 18.254], [6.582, 3.92, 18.309], [3.596, 12.857, 18.292], [8.827, 3.905, 19.614], [8.81, 10.642, 19.61], [5.841, 6.167, 19.603], [2.845, 1.703, 19.603], [5.839, 12.844, 19.624], [2.874, 8.369, 19.628], [1.384, 6.143, 19.609], [1.363, 12.874, 19.623], [7.34, 8.397, 19.617], [4.341, 3.928, 19.614], [7.328, 1.676, 19.606], [4.364, 10.606, 19.602], [6.585, 3.918, 20.968], [6.588, 10.622, 20.946], [3.612, 6.149, 20.94], [0.623, 1.68, 20.933], [3.609, 12.856, 20.969], [0.631, 8.393, 20.975], [8.076, 6.155, 20.938], [8.071, 12.853, 20.965], [5.104, 8.392, 20.961], [2.118, 3.921, 20.973], [5.093, 1.683, 20.938], [2.12, 10.624, 20.929], [7.324, 1.7, 22.284], [7.334, 8.383, 22.298], [4.36, 3.907, 22.297], [1.383, 12.846, 22.293], [4.346, 10.635, 22.287], [1.368, 6.166, 22.285], [8.81, 3.934, 22.299], [8.829, 10.613, 22.288], [5.846, 6.141, 22.281], [2.869, 1.678, 22.288], [5.837, 12.865, 22.304], [2.856, 8.402, 22.292], [5.1, 1.689, 23.667], [5.09, 8.387, 23.696], [2.118, 3.917, 23.678], [8.08, 12.855, 23.7], [2.12, 10.621, 23.647], [8.074, 6.147, 23.661], [6.585, 3.92, 23.651], [6.587, 10.627, 23.613], [3.603, 6.154, 23.608], [0.634, 1.689, 23.608], [3.617, 12.863, 23.657], [0.619, 8.382, 23.652]]}}, {"contact_face": "(100)", "contact_strains_percent": [5.9, 5.9], "area_angstrom2": 79.8, "formula": "Cd15Rh70Te37V20Zn15", "electron_barrier_eV": 0.89, "hole_barrier_eV": 0.59, "interface_energy_J_per_m2": 0.3, "rough_electron_barriers_at_the_semiconductors_upper_and_lower_faces_from_the_field_in_its_middle_eV": [1.06, 0.71], "depth_of_the_deepest_atom_whose_bonding_differs_from_the_bulks_angstrom": 3.5, "k_mesh": [4, 4, 1], "largest_force_eV_per_angstrom": 0.114, "relaxation_settled": true, "thickest_mixed_layer_angstrom": 0.0, "contact_atoms": 90, "contact_atoms_over_3.6_angstrom_from_the_semiconductors": 60, "structure_from_the_learned_potential": {"lattice_angstrom": [[8.936, 0.0, 0.0], [0.0, 8.936, 0.0], [-0.006, -2.175, 43.572]], "species": ["Rh", "Rh", "Rh", "Rh", "Rh", "V", "V", "V", "V", "V", "Rh", "Rh", "Rh", "Rh", "Rh", "Rh", "Rh", "Rh", "Rh", "Rh", "Te", "Te", "Te", "Te", "Te", "Cd", "Cd", "Cd", "Te", "Te", "Te", "Te", "Zn", "Zn", "Zn", "Zn", "Te", "Te", "Te", "Te", "Cd", "Cd", "Cd", "Cd", "Te", "Te", "Te", "Te", "Zn", "Zn", "Zn", "Zn", "Te", "Te", "Te", "Te", "Cd", "Cd", "Cd", "Cd", "Te", "Te", "Te", "Te", "Zn", "Zn", "Zn", "Zn", "Te", "Te", "Te", "Te", "Cd", "Cd", "Cd", "Cd", "Te", "Te", "Te", "Te", "Zn", "Zn", "Te", "Te", "Te", "Te", "Zn", "Rh", "Rh", "Rh", "Rh", "Rh", "Rh", "Rh", "Rh", "Rh", "Rh", "V", "V", "V", "V", "V", "Rh", "Rh", "Rh", "Rh", "Rh", "Rh", "Rh", "Rh", "Rh", "Rh", "Rh", "Rh", "Rh", "Rh", "Rh", "V", "V", "V", "V", "V", "Rh", "Rh", "Rh", "Rh", "Rh", "Rh", "Rh", "Rh", "Rh", "Rh", "Rh", "Rh", "Rh", "Rh", "Rh", "V", "V", "V", "V", "V", "Rh", "Rh", "Rh", "Rh", "Rh", "Rh", "Rh", "Rh", "Rh", "Rh", "Rh", "Rh", "Rh", "Rh", "Rh"], "cartesian_positions_angstrom": [[5.416, 6.658, -16.497], [0.16, 8.64, -16.457], [3.546, 1.293, -16.463], [7.464, 3.099, -16.452], [1.937, 4.761, -16.446], [6.522, 0.382, -16.416], [8.171, 5.634, -16.4], [4.481, 4.125, -16.405], [2.918, 7.653, -16.395], [1.041, 2.213, -16.299], [7.306, 7.54, -14.828], [6.371, 4.885, -14.788], [5.483, 2.22, -14.904], [4.64, 8.491, -14.764], [1.032, 6.682, -14.845], [3.689, 5.805, -14.706], [1.922, 0.423, -14.595], [8.184, 1.32, -14.6], [2.82, 3.098, -14.602], [9.1, 4.004, -14.59], [5.569, 6.695, -13.045], [7.054, 3.13, -12.98], [3.904, 1.277, -12.945], [9.015, 8.278, -12.958], [1.952, 5.081, -12.882], [1.041, 2.215, -12.382], [6.705, 2.377, -10.077], [6.56, 6.672, -10.114], [0.391, 2.177, -9.467], [0.216, 6.636, -9.433], [4.186, 2.292, -9.255], [4.025, 6.739, -9.272], [0.035, -0.135, -7.863], [0.039, 4.516, -7.849], [4.455, 0.016, -7.828], [4.451, 4.535, -7.817], [6.702, 8.936, -6.376], [6.702, 4.468, -6.376], [2.234, 0.0, -6.376], [2.234, 4.468, -6.376], [6.702, 6.702, -4.653], [6.702, 2.234, -4.653], [2.234, 6.702, -4.653], [2.234, 2.234, -4.653], [8.936, 6.702, -2.929], [0.0, 2.234, -2.929], [4.468, 6.702, -2.929], [4.468, 2.234, -2.929], [0.0, 0.0, -1.464], [0.0, 4.468, -1.464], [4.468, 0.0, -1.464], [4.468, 4.468, -1.464], [6.702, 8.936, 0.0], [6.702, 4.468, 0.0], [2.234, 0.0, 0.0], [2.234, 4.468, 0.0], [6.702, 6.702, 1.724], [6.702, 2.234, 1.724], [2.234, 6.702, 1.724], [2.234, 2.234, 1.724], [8.936, 6.702, 3.447], [0.0, 2.234, 3.447], [4.468, 6.702, 3.447], [4.468, 2.234, 3.447], [0.0, 0.0, 4.912], [0.0, 4.468, 4.912], [4.468, 0.0, 4.912], [4.468, 4.468, 4.912], [6.702, 8.936, 6.376], [6.702, 4.468, 6.376], [2.234, 0.0, 6.376], [2.234, 4.468, 6.376], [6.781, 6.689, 8.126], [6.64, 2.229, 8.088], [2.22, 6.701, 8.132], [2.236, 2.229, 8.113], [8.894, 2.699, 9.726], [4.508, 6.762, 9.772], [4.45, 1.899, 9.85], [0.031, 6.798, 10.133], [4.654, 4.334, 10.359], [8.628, 0.343, 10.511], [7.352, 0.78, 12.981], [1.928, 2.744, 12.978], [5.52, 4.525, 12.997], [3.579, 8.07, 13.008], [0.14, 6.359, 13.071], [6.402, 2.708, 14.672], [5.486, 0.004, 14.674], [4.558, 6.275, 14.736], [0.128, 1.81, 14.732], [3.712, 3.6, 14.759], [1.014, 4.51, 14.685], [7.287, 5.433, 14.734], [2.81, 0.958, 14.763], [1.897, 7.205, 14.824], [8.188, 8.056, 14.865], [8.189, 3.665, 16.343], [4.675, 1.772, 16.361], [2.687, 5.366, 16.377], [6.312, 7.192, 16.371], [1.055, 0.085, 16.382], [5.552, 4.47, 16.477], [7.192, 0.971, 16.486], [3.785, 8.11, 16.488], [1.866, 2.775, 16.492], [0.139, 6.158, 16.515], [4.613, 6.291, 18.243], [1.032, 4.501, 18.41], [6.374, 2.699, 18.303], [2.804, 0.923, 18.222], [8.17, 8.088, 18.171], [3.704, 3.614, 18.229], [0.14, 1.817, 18.245], [5.481, 0.039, 18.355], [1.92, 7.186, 18.204], [7.283, 5.375, 18.314], [2.944, 5.454, 19.999], [8.087, 3.501, 20.001], [4.505, 1.942, 19.996], [0.994, 0.034, 19.985], [6.46, 7.131, 19.984], [5.433, 4.502, 20.032], [1.974, 2.614, 20.038], [7.383, 0.91, 20.028], [3.612, 8.028, 20.031], [0.104, 6.44, 20.02], [4.601, 6.284, 21.826], [1.013, 4.51, 21.646], [6.383, 2.708, 21.77], [2.815, 0.929, 21.858], [8.175, 8.073, 21.889], [3.718, 3.609, 21.844], [0.122, 1.808, 21.848], [5.488, 0.032, 21.686], [1.919, 7.188, 21.87], [7.28, 5.395, 21.749], [2.658, 5.343, 23.574], [8.225, 3.687, 23.583], [4.678, 1.694, 23.594], [1.059, 0.048, 23.561], [6.316, 7.261, 23.602], [5.576, 4.502, 23.578], [1.854, 2.829, 23.552], [7.153, 0.917, 23.571], [3.822, 8.122, 23.574], [0.138, 6.147, 23.561], [4.576, 6.283, 25.316], [1.017, 4.503, 25.454], [6.398, 2.705, 25.367], [2.794, 0.943, 25.255], [8.183, 8.07, 25.231], [3.699, 3.59, 25.28], [0.123, 1.824, 25.252], [5.494, 0.034, 25.477], [1.917, 7.193, 25.228], [7.291, 5.401, 25.395]]}, "structure_relaxed_in_r2scan": {"lattice_angstrom": [[8.936, 0.0, 0.0], [0.0, 8.936, 0.0], [-0.026, -2.176, 43.597]], "species": ["Rh", "Rh", "Rh", "Rh", "Rh", "V", "V", "V", "V", "V", "Rh", "Rh", "Rh", "Rh", "Rh", "Rh", "Rh", "Rh", "Rh", "Rh", "Te", "Te", "Te", "Te", "Te", "Cd", "Cd", "Cd", "Te", "Te", "Te", "Te", "Zn", "Zn", "Zn", "Zn", "Te", "Te", "Te", "Te", "Cd", "Cd", "Cd", "Cd", "Te", "Te", "Te", "Te", "Zn", "Zn", "Zn", "Zn", "Te", "Te", "Te", "Te", "Cd", "Cd", "Cd", "Cd", "Te", "Te", "Te", "Te", "Zn", "Zn", "Zn", "Zn", "Te", "Te", "Te", "Te", "Cd", "Cd", "Cd", "Cd", "Te", "Te", "Te", "Te", "Zn", "Zn", "Te", "Te", "Te", "Te", "Zn", "Rh", "Rh", "Rh", "Rh", "Rh", "Rh", "Rh", "Rh", "Rh", "Rh", "V", "V", "V", "V", "V", "Rh", "Rh", "Rh", "Rh", "Rh", "Rh", "Rh", "Rh", "Rh", "Rh", "Rh", "Rh", "Rh", "Rh", "Rh", "V", "V", "V", "V", "V", "Rh", "Rh", "Rh", "Rh", "Rh", "Rh", "Rh", "Rh", "Rh", "Rh", "Rh", "Rh", "Rh", "Rh", "Rh", "V", "V", "V", "V", "V", "Rh", "Rh", "Rh", "Rh", "Rh", "Rh", "Rh", "Rh", "Rh", "Rh", "Rh", "Rh", "Rh", "Rh", "Rh"], "cartesian_positions_angstrom": [[5.434, 6.657, -16.505], [0.186, 8.615, -16.455], [3.584, 1.319, -16.456], [7.438, 3.096, -16.455], [1.931, 4.795, -16.439], [6.494, 0.426, -16.417], [8.201, 5.677, -16.401], [4.523, 4.095, -16.402], [2.887, 7.634, -16.396], [1.046, 2.214, -16.315], [7.314, 7.551, -14.827], [6.381, 4.895, -14.787], [5.494, 2.229, -14.841], [4.647, 8.487, -14.771], [1.04, 6.684, -14.796], [3.705, 5.814, -14.716], [1.932, 0.433, -14.607], [8.195, 1.325, -14.615], [2.829, 3.106, -14.615], [9.104, 4.001, -14.604], [5.576, 6.702, -13.088], [7.097, 3.166, -13.016], [3.898, 1.259, -12.99], [9.007, 8.304, -12.995], [1.983, 5.065, -12.938], [1.051, 2.213, -12.439], [6.71, 2.392, -10.105], [6.584, 6.696, -10.123], [0.399, 2.182, -9.504], [0.248, 6.646, -9.451], [4.183, 2.288, -9.275], [4.046, 6.738, -9.285], [0.03, -0.14, -7.875], [0.036, 4.542, -7.859], [4.457, 0.018, -7.844], [4.451, 4.527, -7.832], [6.702, 8.936, -6.376], [6.702, 4.468, -6.376], [2.234, 0.0, -6.376], [2.234, 4.468, -6.376], [6.702, 6.702, -4.653], [6.702, 2.234, -4.653], [2.234, 6.702, -4.653], [2.234, 2.234, -4.653], [8.936, 6.702, -2.929], [0.0, 2.234, -2.929], [4.468, 6.702, -2.929], [4.468, 2.234, -2.929], [0.0, 0.0, -1.464], [0.0, 4.468, -1.464], [4.468, 0.0, -1.464], [4.468, 4.468, -1.464], [6.702, 8.936, 0.0], [6.702, 4.468, 0.0], [2.234, 0.0, 0.0], [2.234, 4.468, 0.0], [6.702, 6.702, 1.724], [6.702, 2.234, 1.724], [2.234, 6.702, 1.724], [2.234, 2.234, 1.724], [8.936, 6.702, 3.447], [0.0, 2.234, 3.447], [4.468, 6.702, 3.447], [4.468, 2.234, 3.447], [0.0, 0.0, 4.912], [0.0, 4.468, 4.912], [4.468, 0.0, 4.912], [4.468, 4.468, 4.912], [6.702, 8.936, 6.376], [6.702, 4.468, 6.376], [2.234, 0.0, 6.376], [2.234, 4.468, 6.376], [6.767, 6.69, 8.124], [6.642, 2.231, 8.089], [2.213, 6.703, 8.14], [2.246, 2.232, 8.111], [8.905, 2.648, 9.733], [4.501, 6.798, 9.769], [4.454, 1.917, 9.856], [0.015, 6.737, 10.134], [4.648, 4.363, 10.343], [8.634, 0.286, 10.509], [7.331, 0.807, 12.998], [1.914, 2.772, 12.994], [5.524, 4.546, 13.009], [3.59, 8.083, 13.028], [0.127, 6.356, 13.039], [6.388, 2.719, 14.668], [5.481, 0.024, 14.693], [4.566, 6.292, 14.735], [0.123, 1.824, 14.726], [3.697, 3.616, 14.734], [1.012, 4.521, 14.7], [7.283, 5.423, 14.717], [2.8, 0.959, 14.753], [1.893, 7.206, 14.784], [8.17, 8.074, 14.808], [8.166, 3.652, 16.319], [4.639, 1.809, 16.349], [2.723, 5.388, 16.349], [6.344, 7.187, 16.346], [1.036, 0.069, 16.355], [5.536, 4.481, 16.442], [7.214, 0.973, 16.455], [3.744, 8.109, 16.463], [1.874, 2.774, 16.462], [0.121, 6.208, 16.47], [4.606, 6.3, 18.242], [1.023, 4.517, 18.33], [6.365, 2.711, 18.282], [2.795, 0.93, 18.237], [8.164, 8.099, 18.2], [3.695, 3.63, 18.237], [0.135, 1.822, 18.25], [5.474, 0.049, 18.302], [1.905, 7.193, 18.223], [7.273, 5.392, 18.284], [2.876, 5.44, 19.984], [8.116, 3.552, 19.985], [4.537, 1.898, 19.983], [0.992, 0.045, 19.975], [6.42, 7.161, 19.974], [5.451, 4.511, 20.028], [1.949, 2.67, 20.032], [7.332, 0.922, 20.026], [3.64, 8.055, 20.027], [0.099, 6.397, 20.023], [4.589, 6.291, 21.82], [1.012, 4.518, 21.719], [6.378, 2.726, 21.786], [2.804, 0.936, 21.832], [8.162, 8.079, 21.858], [3.708, 3.616, 21.827], [0.113, 1.821, 21.828], [5.483, 0.043, 21.745], [1.911, 7.193, 21.847], [7.268, 5.405, 21.776], [2.715, 5.38, 23.596], [8.187, 3.654, 23.602], [4.629, 1.758, 23.601], [1.045, 0.054, 23.585], [6.342, 7.229, 23.615], [5.537, 4.515, 23.597], [1.864, 2.793, 23.567], [7.187, 0.929, 23.584], [3.774, 8.122, 23.583], [0.131, 6.198, 23.579], [4.563, 6.299, 25.351], [1.011, 4.504, 25.433], [6.392, 2.712, 25.377], [2.799, 0.951, 25.306], [8.164, 8.075, 25.291], [3.683, 3.587, 25.324], [0.115, 1.841, 25.305], [5.481, 0.042, 25.447], [1.912, 7.188, 25.284], [7.279, 5.413, 25.405]]}}, {"contact_face": "(110)", "contact_strains_percent": [4.2, -4.9], "area_angstrom2": 99.8, "formula": "Cd21Rh84Te47V25Zn20", "electron_barrier_eV": 0.91, "hole_barrier_eV": 0.57, "interface_energy_J_per_m2": 1.0, "rough_electron_barriers_at_the_semiconductors_upper_and_lower_faces_from_the_field_in_its_middle_eV": [0.96, 0.85], "depth_of_the_deepest_atom_whose_bonding_differs_from_the_bulks_angstrom": 3.5, "k_mesh": [4, 2, 1], "largest_force_eV_per_angstrom": 0.062, "relaxation_settled": true, "thickest_mixed_layer_angstrom": 0.0, "contact_atoms": 109, "contact_atoms_over_3.6_angstrom_from_the_semiconductors": 73, "structure_from_the_learned_potential": {"lattice_angstrom": [[4.468, 4.468, 0.0], [-13.403, 8.936, 0.0], [5.498, -5.191, 41.943]], "species": ["Rh", "Rh", "Rh", "Rh", "Rh", "Rh", "Rh", "Rh", "Rh", "Rh", "V", "V", "V", "V", "Rh", "V", "Rh", "Rh", "Rh", "Rh", "Rh", "Rh", "Rh", "Rh", "Rh", "Rh", "Rh", "Rh", "Rh", "Te", "Te", "Te", "Te", "Te", "Te", "Cd", "Cd", "Cd", "Cd", "Cd", "Te", "Te", "Te", "Te", "Te", "Zn", "Zn", "Zn", "Zn", "Zn", "Te", "Te", "Te", "Te", "Te", "Cd", "Cd", "Cd", "Cd", "Cd", "Te", "Te", "Te", "Te", "Te", "Zn", "Zn", "Zn", "Zn", "Zn", "Te", "Te", "Te", "Te", "Te", "Cd", "Cd", "Cd", "Cd", "Cd", "Te", "Te", "Te", "Te", "Te", "Zn", "Zn", "Zn", "Zn", "Zn", "Te", "Te", "Te", "Te", "Te", "Cd", "Cd", "Cd", "Cd", "Cd", "Te", "Te", "Te", "Te", "Te", "Zn", "Zn", "Zn", "Te", "Te", "Zn", "Cd", "Te", "Te", "Te", "Te", "Zn", "Rh", "Rh", "Rh", "Rh", "Rh", "Rh", "Rh", "Rh", "Rh", "Rh", "Rh", "Rh", "V", "Rh", "V", "Rh", "V", "Rh", "V", "V", "Rh", "Rh", "Rh", "Rh", "Rh", "Rh", "Rh", "Rh", "Rh", "Rh", "V", "V", "V", "V", "V", "Rh", "Rh", "Rh", "Rh", "Rh", "Rh", "Rh", "Rh", "Rh", "Rh", "Rh", "Rh", "Rh", "Rh", "Rh", "V", "V", "V", "V", "V", "Rh", "Rh", "Rh", "Rh", "Rh", "Rh", "Rh", "Rh", "Rh", "Rh", "Rh", "Rh", "Rh", "Rh", "Rh", "V", "V", "V", "V", "V", "Rh", "Rh", "Rh", "Rh", "Rh"], "cartesian_positions_angstrom": [[-5.798, 6.023, -16.692], [-5.341, 8.667, -16.689], [-8.926, 9.575, -16.676], [-2.18, 5.108, -16.651], [-1.737, 7.769, -16.663], [-9.355, 6.913, -16.659], [-2.653, 2.436, -16.642], [-8.458, 12.268, -16.625], [0.927, 1.514, -16.632], [1.378, 4.22, -16.589], [-10.578, 11.35, -15.4], [-6.746, 10.328, -15.378], [-4.222, 4.209, -15.358], [-3.288, 9.558, -15.368], [-3.773, 6.892, -15.399], [-0.616, 3.348, -15.284], [-1.098, 0.753, -15.311], [-7.369, 7.802, -15.308], [-10.902, 8.687, -15.29], [-0.168, 5.984, -15.262], [-8.799, 9.958, -14.072], [-5.214, 8.627, -14.012], [-5.791, 5.971, -14.006], [-2.318, 5.207, -13.966], [-1.772, 7.806, -13.958], [-2.614, 2.513, -13.917], [-9.487, 6.868, -13.89], [1.046, 1.496, -13.864], [1.504, 4.188, -13.738], [-9.271, 12.579, -13.345], [-0.713, 3.777, -12.515], [-4.251, 4.216, -12.503], [-3.296, 9.533, -12.492], [-6.843, 9.884, -12.425], [-10.553, 8.973, -12.417], [-5.869, 7.234, -11.558], [-2.124, 6.571, -11.416], [2.003, 5.878, -11.359], [1.948, 2.63, -11.233], [-6.657, 11.675, -10.109], [-0.018, 6.565, -9.389], [-4.275, 6.731, -9.354], [-0.156, 2.1, -9.361], [-9.211, 11.228, -9.257], [-8.582, 6.783, -9.269], [-8.93, 8.954, -7.8], [-4.461, 4.397, -7.901], [-4.444, 8.99, -7.856], [-0.005, 0.016, -7.775], [-0.034, 4.363, -7.882], [-11.169, 8.936, -6.376], [-2.234, 8.936, -6.376], [-6.702, 8.936, -6.376], [2.234, 4.468, -6.376], [-2.234, 4.468, -6.376], [-6.702, 11.169, -4.653], [-2.234, 6.702, -4.653], [-6.702, 6.702, -4.653], [-11.169, 11.169, -4.653], [-2.234, 2.234, -4.653], [-8.936, 6.702, -2.929], [0.0, 6.702, -2.929], [-4.468, 6.702, -2.929], [-8.936, 11.169, -2.929], [0.0, 2.234, -2.929], [-8.936, 8.936, -1.464], [-4.468, 4.468, -1.464], [-4.468, 8.936, -1.464], [0.0, 0.0, -1.464], [0.0, 4.468, -1.464], [-11.169, 8.936, 0.0], [-2.234, 8.936, 0.0], [-6.702, 8.936, 0.0], [2.234, 4.468, 0.0], [-2.234, 4.468, 0.0], [-6.702, 11.169, 1.724], [-2.234, 6.702, 1.724], [-6.702, 6.702, 1.724], [-11.169, 11.169, 1.724], [-2.234, 2.234, 1.724], [-8.936, 6.702, 3.447], [0.0, 6.702, 3.447], [-4.468, 6.702, 3.447], [-8.936, 11.169, 3.447], [0.0, 2.234, 3.447], [-8.936, 8.936, 4.912], [-4.468, 4.468, 4.912], [-4.468, 8.936, 4.912], [0.0, 0.0, 4.912], [0.0, 4.468, 4.912], [-11.169, 8.936, 6.376], [-2.234, 8.936, 6.376], [-6.702, 8.936, 6.376], [2.234, 4.468, 6.376], [-2.234, 4.468, 6.376], [-6.824, 11.159, 8.207], [-2.227, 6.733, 8.069], [-6.844, 6.715, 8.073], [-11.148, 11.137, 8.11], [-2.077, 2.224, 8.099], [-4.513, 6.45, 9.598], [-9.08, 11.291, 9.923], [-8.98, 6.868, 9.93], [0.106, 6.945, 9.819], [0.092, 2.054, 10.012], [-4.614, 8.84, 10.478], [-0.012, 4.516, 10.493], [-9.21, 9.961, 12.271], [-6.631, 9.138, 12.315], [-2.672, 8.41, 12.347], [-4.514, 3.159, 12.497], [1.607, 1.912, 12.751], [2.167, 4.897, 12.993], [-7.616, 12.387, 13.043], [-1.359, 4.783, 13.037], [-4.98, 6.131, 13.166], [-8.569, 7.123, 13.143], [-10.092, 8.823, 14.486], [-6.023, 10.604, 14.492], [-9.585, 11.498, 14.514], [0.442, 6.193, 14.502], [-3.441, 4.4, 14.524], [0.316, 3.485, 14.541], [-0.261, 0.751, 14.548], [-7.05, 5.315, 14.58], [-3.007, 7.055, 14.602], [-6.564, 7.911, 14.608], [-1.841, 2.582, 15.842], [-8.088, 9.745, 15.915], [-8.577, 7.086, 15.884], [-11.638, 10.617, 15.906], [-7.615, 12.408, 15.896], [-0.979, 7.985, 15.94], [2.209, 4.378, 15.902], [-4.536, 8.806, 15.972], [-1.422, 5.26, 15.932], [-4.997, 6.154, 15.972], [-6.07, 10.627, 17.223], [0.604, 6.174, 17.206], [-10.095, 8.849, 17.23], [-9.639, 11.527, 17.226], [-3.404, 4.356, 17.233], [-2.969, 7.042, 17.256], [-7.005, 5.276, 17.259], [0.172, 3.464, 17.221], [-6.567, 7.965, 17.268], [-0.263, 0.814, 17.23], [-1.836, 2.581, 18.492], [-11.658, 10.633, 18.526], [-0.958, 7.952, 18.539], [-4.538, 8.841, 18.556], [-8.089, 9.738, 18.536], [-1.396, 5.262, 18.564], [2.18, 4.384, 18.548], [-4.981, 6.158, 18.602], [-8.554, 7.055, 18.599], [-7.638, 12.422, 18.572], [0.169, 3.483, 19.902], [-9.659, 11.53, 19.909], [-3.412, 4.375, 19.915], [-6.995, 5.273, 19.945], [-6.096, 10.631, 19.927], [-0.277, 0.805, 19.906], [-10.101, 8.846, 19.923], [0.612, 6.165, 19.905], [-2.962, 7.049, 19.948], [-6.541, 7.946, 19.953], [2.178, 4.375, 21.246], [-7.644, 12.425, 21.253], [-1.387, 5.257, 21.252], [-4.97, 6.156, 21.261], [-8.544, 7.052, 21.276], [-1.845, 2.591, 21.245], [-11.668, 10.636, 21.254], [-0.952, 7.953, 21.27], [-4.53, 8.843, 21.282], [-8.096, 9.744, 21.275], [-0.284, 0.808, 22.586], [-10.102, 8.85, 22.609], [0.614, 6.162, 22.596], [-2.962, 7.061, 22.633], [-6.538, 7.966, 22.644], [-9.652, 11.529, 22.6], [-6.088, 10.644, 22.619], [0.159, 3.49, 22.586], [-3.407, 4.382, 22.596], [-6.99, 5.278, 22.623], [-11.646, 10.604, 23.949], [-8.088, 9.745, 24.01], [-1.857, 2.6, 23.983], [-0.948, 7.946, 23.988], [-4.52, 8.827, 23.987], [2.178, 4.359, 23.933], [-7.648, 12.441, 23.951], [-1.404, 5.276, 23.961], [-4.979, 6.179, 23.96], [-8.54, 7.065, 23.975]]}, "structure_relaxed_in_r2scan": {"lattice_angstrom": [[4.468, 4.468, 0.0], [-13.403, 8.936, 0.0], [5.501, -5.187, 41.949]], "species": ["Rh", "Rh", "Rh", "Rh", "Rh", "Rh", "Rh", "Rh", "Rh", "Rh", "V", "V", "V", "V", "Rh", "V", "Rh", "Rh", "Rh", "Rh", "Rh", "Rh", "Rh", "Rh", "Rh", "Rh", "Rh", "Rh", "Rh", "Te", "Te", "Te", "Te", "Te", "Te", "Cd", "Cd", "Cd", "Cd", "Cd", "Te", "Te", "Te", "Te", "Te", "Zn", "Zn", "Zn", "Zn", "Zn", "Te", "Te", "Te", "Te", "Te", "Cd", "Cd", "Cd", "Cd", "Cd", "Te", "Te", "Te", "Te", "Te", "Zn", "Zn", "Zn", "Zn", "Zn", "Te", "Te", "Te", "Te", "Te", "Cd", "Cd", "Cd", "Cd", "Cd", "Te", "Te", "Te", "Te", "Te", "Zn", "Zn", "Zn", "Zn", "Zn", "Te", "Te", "Te", "Te", "Te", "Cd", "Cd", "Cd", "Cd", "Cd", "Te", "Te", "Te", "Te", "Te", "Zn", "Zn", "Zn", "Te", "Te", "Zn", "Cd", "Te", "Te", "Te", "Te", "Zn", "Rh", "Rh", "Rh", "Rh", "Rh", "Rh", "Rh", "Rh", "Rh", "Rh", "Rh", "Rh", "V", "Rh", "V", "Rh", "V", "Rh", "V", "V", "Rh", "Rh", "Rh", "Rh", "Rh", "Rh", "Rh", "Rh", "Rh", "Rh", "V", "V", "V", "V", "V", "Rh", "Rh", "Rh", "Rh", "Rh", "Rh", "Rh", "Rh", "Rh", "Rh", "Rh", "Rh", "Rh", "Rh", "Rh", "V", "V", "V", "V", "V", "Rh", "Rh", "Rh", "Rh", "Rh", "Rh", "Rh", "Rh", "Rh", "Rh", "Rh", "Rh", "Rh", "Rh", "Rh", "V", "V", "V", "V", "V", "Rh", "Rh", "Rh", "Rh", "Rh"], "cartesian_positions_angstrom": [[-5.803, 6.021, -16.696], [-5.364, 8.68, -16.69], [-8.927, 9.569, -16.68], [-2.175, 5.098, -16.663], [-1.754, 7.763, -16.67], [-9.346, 6.916, -16.669], [-2.679, 2.433, -16.659], [-8.468, 12.255, -16.612], [0.927, 1.5, -16.616], [1.383, 4.206, -16.593], [-10.585, 11.318, -15.404], [-6.735, 10.331, -15.392], [-4.233, 4.205, -15.358], [-3.281, 9.535, -15.375], [-3.775, 6.876, -15.406], [-0.644, 3.348, -15.31], [-1.134, 0.784, -15.32], [-7.379, 7.817, -15.302], [-10.889, 8.686, -15.279], [-0.168, 5.97, -15.258], [-8.778, 9.919, -14.079], [-5.207, 8.591, -14.011], [-5.777, 5.978, -13.994], [-2.31, 5.208, -13.97], [-1.785, 7.799, -13.964], [-2.643, 2.518, -13.939], [-9.471, 6.833, -13.886], [1.004, 1.489, -13.853], [1.501, 4.187, -13.737], [-9.277, 12.58, -13.396], [-0.722, 3.751, -12.548], [-4.259, 4.226, -12.537], [-3.281, 9.518, -12.52], [-6.79, 9.907, -12.463], [-10.554, 8.988, -12.427], [-5.79, 7.225, -11.554], [-2.101, 6.554, -11.423], [1.946, 5.843, -11.39], [1.936, 2.67, -11.258], [-6.668, 11.696, -10.103], [-0.015, 6.568, -9.372], [-4.251, 6.728, -9.318], [-0.16, 2.115, -9.369], [-9.22, 11.227, -9.254], [-8.584, 6.787, -9.271], [-8.928, 8.948, -7.802], [-4.462, 4.39, -7.892], [-4.448, 9.002, -7.854], [-0.004, 0.03, -7.784], [-0.031, 4.362, -7.882], [-11.169, 8.936, -6.376], [-2.234, 8.936, -6.376], [-6.702, 8.936, -6.376], [2.234, 4.468, -6.376], [-2.234, 4.468, -6.376], [-6.702, 11.169, -4.653], [-2.234, 6.702, -4.653], [-6.702, 6.702, -4.653], [-11.169, 11.169, -4.653], [-2.234, 2.234, -4.653], [-8.936, 6.702, -2.929], [0.0, 6.702, -2.929], [-4.468, 6.702, -2.929], [-8.936, 11.169, -2.929], [0.0, 2.234, -2.929], [-8.936, 8.936, -1.464], [-4.468, 4.468, -1.464], [-4.468, 8.936, -1.464], [0.0, 0.0, -1.464], [0.0, 4.468, -1.464], [-11.169, 8.936, 0.0], [-2.234, 8.936, 0.0], [-6.702, 8.936, 0.0], [2.234, 4.468, 0.0], [-2.234, 4.468, 0.0], [-6.702, 11.169, 1.724], [-2.234, 6.702, 1.724], [-6.702, 6.702, 1.724], [-11.169, 11.169, 1.724], [-2.234, 2.234, 1.724], [-8.936, 6.702, 3.447], [0.0, 6.702, 3.447], [-4.468, 6.702, 3.447], [-8.936, 11.169, 3.447], [0.0, 2.234, 3.447], [-8.936, 8.936, 4.912], [-4.468, 4.468, 4.912], [-4.468, 8.936, 4.912], [0.0, 0.0, 4.912], [0.0, 4.468, 4.912], [-11.169, 8.936, 6.376], [-2.234, 8.936, 6.376], [-6.702, 8.936, 6.376], [2.234, 4.468, 6.376], [-2.234, 4.468, 6.376], [-6.818, 11.161, 8.208], [-2.242, 6.731, 8.066], [-6.83, 6.714, 8.076], [-11.159, 11.139, 8.107], [-2.095, 2.224, 8.083], [-4.514, 6.431, 9.606], [-9.067, 11.323, 9.901], [-8.963, 6.874, 9.949], [0.097, 6.945, 9.81], [0.074, 2.064, 9.972], [-4.621, 8.827, 10.47], [-0.004, 4.519, 10.497], [-9.196, 10.02, 12.271], [-6.621, 9.179, 12.306], [-2.696, 8.436, 12.333], [-4.506, 3.155, 12.485], [1.592, 1.918, 12.712], [2.166, 4.915, 13.023], [-7.626, 12.41, 13.101], [-1.348, 4.767, 13.055], [-4.976, 6.116, 13.229], [-8.59, 7.102, 13.068], [-10.069, 8.824, 14.502], [-6.018, 10.603, 14.484], [-9.617, 11.5, 14.52], [0.435, 6.183, 14.509], [-3.435, 4.377, 14.518], [0.325, 3.472, 14.544], [-0.256, 0.769, 14.552], [-7.08, 5.31, 14.57], [-2.96, 7.059, 14.569], [-6.593, 7.93, 14.574], [-1.841, 2.584, 15.834], [-8.092, 9.758, 15.911], [-8.58, 7.102, 15.87], [-11.641, 10.621, 15.917], [-7.628, 12.412, 15.904], [-0.972, 7.984, 15.95], [2.21, 4.385, 15.916], [-4.537, 8.783, 15.972], [-1.418, 5.251, 15.935], [-4.991, 6.143, 15.97], [-6.062, 10.619, 17.224], [0.616, 6.184, 17.216], [-10.088, 8.845, 17.243], [-9.645, 11.534, 17.241], [-3.417, 4.367, 17.241], [-2.983, 7.042, 17.254], [-7.005, 5.283, 17.251], [0.164, 3.461, 17.226], [-6.568, 7.956, 17.258], [-0.246, 0.798, 17.24], [-1.84, 2.579, 18.496], [-11.661, 10.621, 18.529], [-0.964, 7.957, 18.541], [-4.54, 8.839, 18.556], [-8.082, 9.739, 18.54], [-1.394, 5.26, 18.542], [2.175, 4.392, 18.533], [-4.986, 6.158, 18.6], [-8.55, 7.054, 18.585], [-7.632, 12.41, 18.575], [0.178, 3.482, 19.901], [-9.659, 11.532, 19.912], [-3.406, 4.38, 19.916], [-6.989, 5.268, 19.947], [-6.086, 10.632, 19.932], [-0.288, 0.807, 19.905], [-10.104, 8.844, 19.922], [0.603, 6.164, 19.907], [-2.968, 7.051, 19.945], [-6.54, 7.939, 19.953], [2.176, 4.371, 21.253], [-7.645, 12.417, 21.254], [-1.388, 5.252, 21.252], [-4.971, 6.155, 21.259], [-8.544, 7.046, 21.274], [-1.847, 2.592, 21.244], [-11.67, 10.626, 21.256], [-0.949, 7.946, 21.281], [-4.53, 8.849, 21.295], [-8.097, 9.742, 21.274], [-0.302, 0.815, 22.593], [-10.114, 8.849, 22.611], [0.612, 6.158, 22.601], [-2.973, 7.065, 22.637], [-6.55, 7.965, 22.641], [-9.646, 11.522, 22.6], [-6.088, 10.642, 22.617], [0.164, 3.49, 22.585], [-3.396, 4.378, 22.596], [-6.98, 5.274, 22.632], [-11.653, 10.596, 23.955], [-8.085, 9.729, 24.01], [-1.852, 2.588, 23.975], [-0.944, 7.94, 23.993], [-4.518, 8.812, 23.984], [2.178, 4.346, 23.948], [-7.657, 12.445, 23.963], [-1.406, 5.293, 23.978], [-4.98, 6.183, 23.98], [-8.543, 7.06, 23.985]]}}], "notes_on_the_results": {"notes": ["in cells 1, 2 and 3 the two interfaces together are rich in the semiconductor's anions, as the search could choose among a face's endings and add atoms; a real contact with fewer to draw on could have another barrier", "the search could add or remove atoms at the chemical potentials given, as if from a reservoir, and the interface energy includes what that gained; had the two crystals been their only source, with pure elements left over or the alloy's proportions shifted, the same cells would give 1.30 J/m², or less if those elements reacted in turn", "along (001) this ordered alloy is a stack of pure planes, and the search tried only three of each face's four endings, so which parent compound's layer meets the contact, and a surplus of up to a plane, may come from that limit or from only a slight preference"]}, "run_times": ["structure search with the learned potential PET-MAD, 4 runs (157 to 235 atoms): 566 to 1,392 s each on 16 vCPUs (AMD EPYC, Intel Xeon).", "r²SCAN relaxation in our DFT code, 2 runs (197 to 235 atoms): 310 to 348 s each on 60 vCPUs (AMD EPYC).", "r²SCAN single point in our DFT code (235 atoms): 1,592 s on 60 vCPUs (AMD EPYC).", "r²SCAN relaxation in our DFT code (157 atoms): 949 s on 16 vCPUs (Intel Xeon).", "r²SCAN single point in our DFT code, 2 runs (157 to 197 atoms): 249 to 269 s each on 60 vCPUs (AMD EPYC)."]}